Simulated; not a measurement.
{"formula": "PdAgAuBi", "space_group": "F-43m", "property": "Mössbauer parameters", "of": {"nucleus": "197Au"}, "method": {"name": "r²SCAN", "program": "dft", "known_error": "In our tests on ten salts, and no alloy, its splittings missed the measured ones by 0.4 mm/s on average, and by as much where they were small."}, "notes": ["The parameters are for atoms at rest. They are calculated with harder PAW data than usual. Velocities are for the γ ray of 77.3 keV.", "The values leave out spin–orbit coupling."], "values": {"sites": {"Au": {"isomer_shift_mm_per_s": null, "quadrupole_splitting_mm_per_s": 0}}}, "structure": {"cell": {"a": 6.767}, "sites": [["Pd", "4a", 0, 0, 0], ["Ag", "4c", 0.25, 0.25, 0.25], ["Au", "4b", 0.5, 0.5, 0.5], ["Bi", "4d", 0.75, 0.75, 0.75]], "relaxed_in": "r²SCAN", "starting_structure": "a calculated one from the Alexandria database"}, "ground_state": {"method": "r²SCAN", "program": "dft", "energy_above_hull_meV_per_atom": 122, "magnetic_order": "none"}, "notes_on_the_results": {"notes": ["At Au the isomer shift comes out as +2.29 mm/s.", "By Löwdin's projections, Au's d orbitals hold 9.73 electrons. These counts move charge from anions to cations, so they compare only between sites with like neighbours, and to about 0.03 electron.", "The isomer shift is against a source in Pt, from the density at the nucleus by a straight line that is fitted to the measured shifts of 12 sites. It misses those by nearly a fifth of their range, so the shift isn't given as a value."]}, "run_times": {"this_property": ["r²SCAN single point with electric field gradients, 2 runs (4 atoms, 800 eV cutoff): 57 s (17×17×17 k-mesh) and 95 s (23×23×23 k-mesh) on 4 vCPUs (Intel Xeon).", "r²SCAN single point (4 atoms, 14×14×14 k-mesh): 26 s on 4 vCPUs (Intel Xeon).", "Together these used 12 vCPU-minutes."]}}